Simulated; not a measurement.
{"material": "amorphous B₇₄H₁₈N₈ at 2.446 g/cm³", "nominal_atomic_percent": {"B": 74.0, "H": 18.0, "N": 8.0}, "how_its_cells_were_made": "Learned potentials (NEPs) cooled 6 melts of about 113 atoms (starting temperature 2300 to 3400 K) at 5.1 to 21 K/ps, at the stated density. Of several coolings of each, the amorphous one of lowest energy was annealed by the learned potential PET-MAD. The amorphous ones were 6 from NEP89. VASP, in r²SCAN+rVV10 without spin, then relaxed each glass's atoms at 0 K. Springs hindered gas molecules from forming while it was hot. The density is an input. So fast a quench leaves far more dangling bonds than a real film has, and the composition may really crystallise or unmix.", "cells": 6, "density": {"method": "It's an input.", "g_per_cm3": 2.45}, "pressure": {"method": "The static pressure at that density, in r²SCAN+rVV10 by our DFT code.", "known_error": "It was within 1.5 GPa of VASP's in 19 films. It depends on the quench, and isn't a prediction of a deposited film's stress.", "caution": "Some of these results are doubtful; see the notes after them.", "gpa": 14.3, "notes_on_the_results": {"caution": ["At this density the quenched network is strongly compressed, so the values below aren't those of a film that is free of stress."]}}, "thermal_conductivity": {"method": "Calculated by the harmonic theory of Allen and Feldman, in r²SCAN+rVV10 without spin, by our plane-wave PAW DFT code. That relaxed each cell's atoms again at its volume, to 0.003 eV/Å, and found its force constants by perturbation theory, at 500 eV and the k-point (¼, ¼, ¼). They were interpolated to 4×4×4 wavevectors, with the long-ranged forces of the Born charges. Those forces are left out in cells 2, 4, 5 and 6, where the filled and empty levels at that k-point, which may be a defect's, lie within 0.5 eV, and the levels there are smeared by 0.05 eV. A mode's diffusivity sums its couplings to the others by the heat flux, and we gave that sum's delta function a Gaussian's standard deviation of 2.2 to 2.3 meV, which is four spacings of the lower half of the modes. The modes have Bose–Einstein statistics, and the structure is frozen at every temperature. Anharmonicity, the long free paths of sound waves, any electrons' heat and a film's interfaces are left out.", "known_error": "It failed its check, and can read far too low. For 17 films of silicon nitride, silicon and carbon at room temperature, it gave a median 0.7 of the measured value, and 0.4 to 1.0 for eight in ten. It told them apart no better than one constant does. Hydrogenated silicon came out at a third of the measured value, and a bulk diamond-like carbon at under a tenth. Three carbon films read 0.8 to 1.5 at room temperature, and 0.4 to 0.9 at 100 K.", "numerical_tests": "In tests on ten networks' cells, more k-points moved the value at 300 K by 1% or less, and the Born charges' forces by up to 3%. Twice the atoms raised silicon's by 11%. VASP's force constants, with our own sum, agreed within about 1% in one cell.", "cautions": ["Some of these results are doubtful; see the notes after them."], "at_300_k_w_per_m_k": 1.54, "its_standard_error_over_the_cells": 0.03, "by_cell_at_300_k_w_per_m_k": {"1": 1.56, "2": 1.64, "3": 1.44, "4": 1.57, "5": 1.48, "6": 1.55}, "thermal_diffusivity_at_300_k_mm2_per_s": 0.584, "by_temperature_w_per_m_k": {"100 K": 0.446, "150 K": 0.786, "200 K": 1.09, "250 K": 1.34, "300 K": 1.54, "400 K": 1.81, "500 K": 1.98, "600 K": 2.09}, "notes_on_the_results": {"cautions": ["In cells 1, 2, 4 and 6, halving or doubling the Gaussian changes the value at 300 K by 11 to 14%.", "In every cell, halving or doubling the Gaussian changes the value at 100 K by 26 to 39%."]}}, "minimum_thermal_conductivity": {"method": "Cahill and Pohl's formula, for comparison, with the speeds of sound from Voigt's averages of VASP's r²SCAN+rVV10 elastic constants. For those a learned potential proposed how the ions follow a strain.", "known_error": "For 17 films, the value at 300 K was a median 0.75 of the measured one, and 0.55 to 1.5 for eight in ten. It told them apart no better than one constant does.", "longitudinal_and_transverse_speeds_km_per_s": [12.8, 7.61], "at_300_k_w_per_m_k": 2.0, "at_high_temperature_w_per_m_k": 4.6}, "thermodynamics": {"method": "Our harmonic sums over the same r²SCAN+rVV10 modes of our DFT code, at constant volume.", "known_error": "They weren't checked against measurements. They leave out anharmonicity, expansion, the glass transition and the configurational entropy.", "heat_capacity_j_per_g_k": {"100 K": 0.144, "150 K": 0.35, "200 K": 0.596, "250 K": 0.846, "300 K": 1.08, "400 K": 1.46, "500 K": 1.73, "600 K": 1.92}, "vibrational_entropy_at_300_k_j_per_k_and_mole_of_atoms": 5.75, "zero_point_energy_mev_per_atom": 163.0}, "vibrations": {"method": "Our sums over the same harmonic r²SCAN+rVV10 modes and Allen–Feldman diffusivities of our DFT code, with the cells pooled. A participation ratio is 1 where all atoms share a mode's energy equally.", "known_error": "They weren't checked against measurements. In four cells of various glasses, VASP's wavenumbers agreed within about 5 cm⁻¹ (root mean square). So small a cell describes the lowest band poorly, and overstates a localised mode's participation ratio.", "columns": ["per cent of the modes", "their mean diffusivity in mm²/s", "per cent of the conductivity at 300 K", "their mean participation ratio at Γ", "per cent of the infrared intensity at Γ, by the Born charges of cells 1 and 3"], "by_wavenumber_per_cm": {"0 to 200": [2.2, 2.282, 20.5, 0.19, 2.3], "200 to 400": [12.0, 0.84, 36.0, 0.41, 7.7], "400 to 600": [18.7, 0.516, 26.1, 0.43, 10.3], "600 to 800": [20.8, 0.328, 12.6, 0.42, 12.0], "800 to 1000": [18.8, 0.188, 4.1, 0.33, 13.5], "1000 to 1200": [14.8, 0.081, 0.8, 0.19, 18.1], "1200 to 1400": [5.0, 0.021, 0.0, 0.05, 10.4], "1400 to 1600": [1.2, 0.007, 0.0, 0.03, 2.4], "1600 to 1800": [0.4, 0.006, 0.0, 0.02, 0.1], "1800 to 2000": [0.2, 0.0, 0.0, 0.01, 0.0], "2000 to 2200": [0.5, 0.001, 0.0, 0.01, 4.1], "2200 to 2400": [0.3, 0.001, 0.0, 0.01, 0.1], "2400 to 2600": [0.5, 0.001, 0.0, 0.01, 3.0], "2600 to 2800": [1.4, 0.002, 0.0, 0.01, 1.6], "2800 to 3000": [0.3, 0.0, 0.0, 0.01, 0.0], "3000 to 3200": [0.4, 0.002, 0.0, 0.01, 4.6], "3200 to 3400": [1.6, 0.001, 0.0, 0.01, 8.2], "3400 to 3600": [0.8, 0.0, 0.0, 0.01, 1.5]}}, "run_times": ["r²SCAN+rVV10 relaxation, perturbation theory with a field and Allen–Feldman sums in our DFT code, 2 runs (112 atoms): 421 to 432 s each on 16 vCPUs (AMD EPYC).", "r²SCAN+rVV10 relaxation, perturbation theory and Allen–Feldman sums in our DFT code, 4 runs (112 to 114 atoms): 287 to 360 s each on 16 vCPUs (AMD EPYC)."]}